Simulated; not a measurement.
{"formula": "Pd9Au2Bi4", "space_group": "P-3m1", "property": "Bader charges", "method": {"name": "r²SCAN, with Bader's analysis of the density", "program": "our DFT code", "known_error": "In our tests on over 100 crystals, our DFT code's and VASP's mean charges of an element differed by 0.01 e in the median, and by about 0.3 e at most, in perchlorates, where our DFT code's match a calculation with all the electrons."}, "notes": ["Sites are numbered by element in the order of the structure's list, and are given only where an element's atoms differ by 0.05 e or more.", "A Bader charge is not an oxidation state: in a salt it's usually smaller, and in an alloy it also counts how the atoms share the space.", "Our own script averages the atoms' charges, and gives any maximum of the density on a bond between two like atoms of a non-metal or metalloid to those atoms.", "Electrons between the atoms, as in an electride, count as an atom's unless the density has a maximum there.", "The values leave out spin–orbit coupling."], "structure": {"cell": {"a": 4.647, "c": 14.721}, "sites": [["Pd", "1a", 0, 0, 0], ["Pd", "2c", 0, 0, 0.1979], ["Pd", "2c", 0, 0, 0.4026], ["Pd", "2d", "1/3", "2/3", 0.074], ["Pd", "2d", "1/3", "2/3", 0.4612], ["Au", "2d", "1/3", "2/3", 0.2661], ["Bi", "2d", "1/3", "2/3", 0.6427], ["Bi", "2d", "1/3", "2/3", 0.8845]], "relaxed_in": "r²SCAN", "starting_structure": "a calculated one from the Alexandria database"}, "values": {"mean_charges_e": {"Pd": -0.2, "Au": -0.36, "Bi": 0.64}, "charges_of_unlike_sites_e": {"Pd1": -0.2, "Pd2": -0.14, "Pd3": -0.21, "Pd4": -0.27, "Pd5": -0.19, "Bi1": 0.68, "Bi2": 0.59}, "mean_basin_volumes_Å3": {"Pd": 17.1, "Au": 20.5, "Bi": 20.0}}, "ground_state": {"method": "r²SCAN", "program": "our DFT code", "energy_above_hull_meV_per_atom": 58, "magnetic_order": "none"}, "run_times": {"this_property": ["Our DFT code, r²SCAN single point with Bader charges (15 atoms, 432 k-points): 16 s on 16 vCPUs (Intel Xeon)."]}}